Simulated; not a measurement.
{"property": "hyperfine couplings of a paramagnetic defect, as ESR and ENDOR would see them", "host": "wurtzite ZnO", "formula": "ZnO", "defect": "a vacancy of O next to a vacancy of O", "symbol": "v_O–v_O", "charge": 1, "spin_S": "1/2", "method": "Every coupling is calculated by DFT, and not measured, in the plane-wave PAW program VASP 6.6.1 (a patched build), with the tensors as in Szász, Hornos, Marsman and Gali (Phys. Rev. B 88, 075202). Each is under its method's name: the screened hybrid HSE06; DD-PBE0, an unscreened hybrid with a share of 1/ε∞ = 0.229 of exact exchange (with ε∞ from r²SCAN in our DFT code); the meta-GGA r²SCAN; or the GGA PBEsol. With less exact exchange a trapped carrier tends to spread further. The cell has 140 sites, on r²SCAN's lattice from our DFT code, with one mean-value k-point, a cutoff of 400 eV and the PAW files O and Zn_GW. The starting structure and the spin came from an earlier search over sites, shapes and spins, in r²SCAN and HSE06 in our DFT code. HSE06 relaxed it at that spin, aiming at forces under 0.05 eV/Å. Each method was then made self-consistent at that one structure and spin, from HSE06's orbitals. To show the one k-point's error, which is probably smaller in the hybrids, PBEsol was also run on a 2×2×2 Monkhorst–Pack mesh. The contact term includes VASP's perturbative term for the core's polarisation at O, which VASP finds with a GGA's potential in every method. It leaves out the frozen core's polarisation at Zn. The calculation is scalar-relativistic, with no spin–orbit coupling, and so has no g shift and no orbital term. It has no vibrations either. Nuclear spins, moments and abundances are from EasySpin's table, after Stone (IAEA INDC(NDS)-0658 and 0650). For Zn the quadrupole moment is from Stone's later table (INDC(NDS)-0833).", "lab_check": "For nuclei other than transition-metal guests' own, the method passed its check against 73 measured couplings of 45 centres: HSE06's median error in a coupling's size was 7%, with 65 within 30%. DD-PBE0's was 7%, r²SCAN's 10% and PBEsol's 19%. HSE06's median error in 16 measured quadrupole couplings' sizes was 8%, and 58 of 71 centres had the point group of their source's model. Signs weren't checked, and many of the measured values were read from abstracts or from others' tables. Another 8 measured centres have no finished calculation.", "known_error": "In tests in HSE06 on a few centres, the largest coupling of the atom with the most spin changed by up to 7% in a cell twice as large (5 centres, in SiC, AlN, Si₃N₄ and HfO₂), by up to 3% with a higher cutoff and finer grids (9 centres), and by under 1% when relaxed further (10). In the first two of those tests, weaker couplings changed by up to 11% and 6%. All of those were at the Γ point. For five more centres in smaller cells of InGaZnO₄, In₂O₃ and ZnO, three of them at a mean-value point, the higher cutoff and finer grids changed none by over 4%. In narrower gaps the spin reaches further, and the errors are larger: for Se⁺ in Si, in PBEsol, 512 sites on a mesh changed the nearest Si's coupling by about 20%, and a weaker one by over a factor of two. Each PAW file was tested on a few small radicals or free ions, against all-electron X2C in PySCF in the same functional, with the coupling's operator by our own code. Each isotope below has VASP's error in a for the worst test with s-like spin, and for the worst with pure p or d spin, whose a comes from polarisation alone, where there was such a test. Those errors are percentages of the all-electron HSE06 value, and a positive one lies on the side away from zero. With p or d spin, much of r²SCAN's and PBEsol's difference from HSE06 in a is this error in the core's treatment, so b and the atoms' spins compare the functionals more fairly. The field gradients weren't tested in that way. Quadrupole couplings of B, Zn, Ga, Ge and In may be somewhat off. Searching 61 defects again, with three times the random moves, found a lower state at 7 of their 183 stable charges (4%).", "definitions": "Couplings are for H = S·A·I, with the state's whole spin S, and include the sign of the isotope's magnetic moment. The isotropic part a is the contact term. The axial part b is half of the dipolar principal value of largest size, so an axial tensor has a + 2b along its axis and a − b across it. At g = 2, 28.0 MHz splits a line by 1 mT. Vzz is the electric field gradient's principal value of largest size, and η is |Vxx − Vyy|/|Vzz|. In the methods other than HSE06, b and Vzz are from the principal values whose axes lie nearest to HSE06's. An atom's spin is the net spin, in electrons, of all the space that is nearer to it than to any other atom, so a vacancy's is shared among its neighbours. The parts by angular momentum are those within its PAW sphere, which misses much of a diffuse orbital and can take in some of a neighbour's. Places are in Å from the defect's middle. They and the axes are in the Cartesian frame of the primitive cell below. A small v is a vacancy.", "notes": ["In the search this charge was never the lowest, at any Fermi level in the gap, so it would be seen only out of equilibrium, as after light or irradiation."], "structure_in_HSE06": {"in_words": "A 4-fold site of O is empty. A 4-fold site of O is empty. The two empty sites are 3.24 Å apart.", "atoms_as_element_x_y_z_spin": ["Zn 0.41 -0.86 0.58 0.10", "Zn 1.60 1.69 0.58 0.01", "Zn 1.60 0.00 -1.81 0.01", "Zn 3.20 -0.90 0.60 0.03", "Zn -1.62 1.91 0.63 0.19", "Zn -3.33 -0.97 0.65 0.16", "Zn -1.63 0.01 -2.08 0.16"]}, "spin_on_all_atoms_by_element": {"HSE06": {"O": 0.3, "Zn": 0.7}, "DD-PBE0": {"O": 0.31, "Zn": 0.69}, "r²SCAN": {"O": 0.34, "Zn": 0.66}, "PBEsol": {"O": 0.37, "Zn": 0.63}, "PBEsol on the mesh": {"O": 0.37, "Zn": 0.63}}, "isotopes": {"⁶⁷Zn": {"I": "5/2", "γ/2π_MHz/T": 2.669, "Q_barn": 0.122, "natural_abundance_percent": 4.1, "tests_on_radicals": {"with s-like spin": {"all_electron_a_in_HSE06_MHz": 577, "VASP's_error_percent": {"HSE06": -2, "r²SCAN": -1, "PBEsol": 0}}, "VASP's_error_in_b_in_HSE06_percent": 3}}, "¹⁷O": {"I": "5/2", "γ/2π_MHz/T": -5.774, "Q_barn": -0.0256, "natural_abundance_percent": 0.038, "tests_on_radicals": {"with s-like spin": {"all_electron_a_in_HSE06_MHz": -275, "VASP's_error_percent": {"HSE06": 3, "r²SCAN": 15, "PBEsol": 6}}, "with pure p spin": {"all_electron_a_in_HSE06_MHz": -58.8, "VASP's_error_percent": {"HSE06": 5, "r²SCAN": 69, "PBEsol": 19}}, "VASP's_error_in_b_in_HSE06_percent": 2}}}, "about_the_shells": "No symmetry was imposed on the runs. The approximate point group has those of the crystal's operations that keep the nearby atoms within 0.07 Å (0.2 Å in a flexible network, if its bonds match), and the main spins and their couplings within 15%, in HSE06 or on a mesh if one was run. Spins and tensors are averaged over it, since the supercell and its k-point often have less symmetry than the defect. Where they split like nuclei by more than that, the group found is too low. A shell is the nuclei of one element that lie about as far from the defect's middle and whose principal values match within about 5% of the largest, by symmetry or by chance. Its values are their mean, and its place, neighbours and axis are those of one of them. Only the defect's own atoms, those with the most spin and the most strongly coupled are given, and none that lies nearly as close to the defect's image in the next cell. The values are for one frozen structure, whose spin can be gathered on fewer atoms than ESR finds. A real centre that hops or tunnels between like distortions shows their average, and one on another of the host's sites may differ.", "approximate_point_group": "C1", "shells": [{"nucleus": "⁶⁷Zn", "count": 1, "role": "the one with the most spin in HSE06", "place_Å": "-1.62 1.91 0.63", "neighbours": "3 O at 1.94 to 1.95 Å", "spin_on_each_atom": {"HSE06": 0.189, "DD-PBE0": 0.186, "r²SCAN": 0.175, "PBEsol": 0.152, "PBEsol on the mesh": 0.154}, "spin_in_its_sphere_in_HSE06": {"s": 0.024, "p": 0.031, "d": 0.005}, "isotropic_a_MHz": {"HSE06": 101, "DD-PBE0": 100, "r²SCAN": 99.6, "PBEsol": 92.2, "PBEsol on the mesh": 96.0}, "axial_b_MHz": {"HSE06": 6.49, "DD-PBE0": 6.49, "r²SCAN": 6.42, "PBEsol": 5.56, "PBEsol on the mesh": 5.62}, "principal_values_in_HSE06_MHz": [114, 94.3, 94.1], "axis_of_b_in_HSE06": "0.03 0.94 0.33", "quadrupole_coupling_eQVzz/h_MHz": {"HSE06": 31.3, "DD-PBE0": 31.5, "r²SCAN": 31.1, "PBEsol": 32.6, "PBEsol on the mesh": 32.5}, "η_in_HSE06": 0.09}, {"nucleus": "⁶⁷Zn", "count": 1, "place_Å": "-3.33 -0.97 0.65", "from_the_nearest_atom_with_the_most_spin_Å": 3.35, "neighbours": "3 O at 1.93 to 1.94 Å", "spin_on_each_atom": {"HSE06": 0.16, "DD-PBE0": 0.158, "r²SCAN": 0.149, "PBEsol": 0.132, "PBEsol on the mesh": 0.134}, "spin_in_its_sphere_in_HSE06": {"s": 0.017, "p": 0.025, "d": 0.006}, "isotropic_a_MHz": {"HSE06": 70.7, "DD-PBE0": 70.4, "r²SCAN": 70.2, "PBEsol": 68.6, "PBEsol on the mesh": 70.8}, "axial_b_MHz": {"HSE06": 5.37, "DD-PBE0": 5.38, "r²SCAN": 5.37, "PBEsol": 4.74, "PBEsol on the mesh": 4.78}, "principal_values_in_HSE06_MHz": [81.5, 65.5, 65.2], "axis_of_b_in_HSE06": "0.80 0.51 -0.33", "quadrupole_coupling_eQVzz/h_MHz": {"HSE06": 36.2, "DD-PBE0": 36.3, "r²SCAN": 35.8, "PBEsol": 36.8, "PBEsol on the mesh": 36.7}, "η_in_HSE06": 0.07}, {"nucleus": "⁶⁷Zn", "count": 1, "place_Å": "-1.63 0.01 -2.08", "from_the_nearest_atom_with_the_most_spin_Å": 3.3, "neighbours": "3 O at 1.93 Å", "spin_on_each_atom": {"HSE06": 0.161, "DD-PBE0": 0.159, "r²SCAN": 0.15, "PBEsol": 0.132, "PBEsol on the mesh": 0.131}, "spin_in_its_sphere_in_HSE06": {"s": 0.016, "p": 0.025, "d": 0.007}, "isotropic_a_MHz": {"HSE06": 65.8, "DD-PBE0": 65.4, "r²SCAN": 65.0, "PBEsol": 64.1, "PBEsol on the mesh": 61.6}, "axial_b_MHz": {"HSE06": 5.63, "DD-PBE0": 5.63, "r²SCAN": 5.62, "PBEsol": 4.92, "PBEsol on the mesh": 4.87}, "principal_values_in_HSE06_MHz": [77.0, 60.2, 60.1], "axis_of_b_in_HSE06": "-0.02 0.02 1.00", "quadrupole_coupling_eQVzz/h_MHz": {"HSE06": 36.4, "DD-PBE0": 36.6, "r²SCAN": 36.2, "PBEsol": 37.4, "PBEsol on the mesh": 37.3}, "η_in_HSE06": 0.02}, {"nucleus": "⁶⁷Zn", "count": 1, "place_Å": "3.20 -0.90 0.60", "from_the_nearest_atom_with_the_most_spin_Å": 5.58, "neighbours": "3 O at 1.95 to 1.97 Å", "spin_on_each_atom": {"HSE06": 0.035, "DD-PBE0": 0.035, "r²SCAN": 0.036, "PBEsol": 0.033, "PBEsol on the mesh": 0.031}, "spin_in_its_sphere_in_HSE06": {"s": 0.008, "p": 0.008}, "isotropic_a_MHz": {"HSE06": 34.5, "DD-PBE0": 34.4, "r²SCAN": 37.1, "PBEsol": 36.8, "PBEsol on the mesh": 28.7}, "axial_b_MHz": {"HSE06": 1.53, "DD-PBE0": 1.54, "r²SCAN": 1.65, "PBEsol": 1.51, "PBEsol on the mesh": 1.57}, "principal_values_in_HSE06_MHz": [37.5, 33.0, 32.9], "axis_of_b_in_HSE06": "0.84 -0.47 0.28", "quadrupole_coupling_eQVzz/h_MHz": {"HSE06": 18.6, "DD-PBE0": 18.7, "r²SCAN": 18.7, "PBEsol": 19.6, "PBEsol on the mesh": 19.4}, "η_in_HSE06": 0.19}, {"nucleus": "¹⁷O", "count": 1, "place_Å": "-1.63 1.87 -2.59", "from_the_nearest_atom_with_the_most_spin_Å": 3.22, "neighbours": "4 Zn at 1.93 to 2.01 Å", "spin_on_each_atom": {"HSE06": 0.027, "DD-PBE0": 0.028, "r²SCAN": 0.029, "PBEsol": 0.028, "PBEsol on the mesh": 0.029}, "spin_in_its_sphere_in_HSE06": {"s": 0.002, "p": 0.02}, "isotropic_a_MHz": {"HSE06": -20.3, "DD-PBE0": -20.3, "r²SCAN": -19.7, "PBEsol": -19.0, "PBEsol on the mesh": -17.3}, "core's_part_of_a_in_HSE06_MHz": 3.15, "axial_b_MHz": {"HSE06": -4.21, "DD-PBE0": -4.26, "r²SCAN": -4.48, "PBEsol": -3.94, "PBEsol on the mesh": -4.26}, "principal_values_in_HSE06_MHz": [-28.7, -16.1, -16.1], "axis_of_b_in_HSE06": "-0.04 -0.56 0.83", "quadrupole_coupling_eQVzz/h_MHz": {"HSE06": -0.8, "DD-PBE0": -0.81, "r²SCAN": -0.79, "PBEsol": -0.84, "PBEsol on the mesh": -0.84}, "η_in_HSE06": 0.05}, {"nucleus": "¹⁷O", "count": 2, "place_Å": "-3.23 2.79 0.00", "from_the_nearest_atom_with_the_most_spin_Å": 1.94, "neighbours": "4 Zn at 1.94 to 1.99 Å", "spin_on_each_atom": {"HSE06": 0.026, "DD-PBE0": 0.027, "r²SCAN": 0.028, "PBEsol": 0.027, "PBEsol on the mesh": 0.027}, "spin_in_its_sphere_in_HSE06": {"s": 0.002, "p": 0.019}, "isotropic_a_MHz": {"HSE06": -19.1, "DD-PBE0": -19.0, "r²SCAN": -18.5, "PBEsol": -17.9, "PBEsol on the mesh": -17.3}, "core's_part_of_a_in_HSE06_MHz": 2.99, "axial_b_MHz": {"HSE06": -4.01, "DD-PBE0": -4.06, "r²SCAN": -4.34, "PBEsol": -3.87, "PBEsol on the mesh": -3.91}, "principal_values_in_HSE06_MHz": [-27.1, -15.1, -15.0], "axis_of_b_in_HSE06": "-0.46 0.89 -0.01", "quadrupole_coupling_eQVzz/h_MHz": {"HSE06": -0.9, "DD-PBE0": -0.9, "r²SCAN": -0.92, "PBEsol": -0.96, "PBEsol on the mesh": -0.93}, "η_in_HSE06": 0.16}, {"nucleus": "¹⁷O", "count": 1, "place_Å": "-4.85 0.01 -0.01", "from_the_nearest_atom_with_the_most_spin_Å": 3.8, "neighbours": "4 Zn at 1.93 to 2.00 Å", "spin_on_each_atom": {"HSE06": 0.024, "DD-PBE0": 0.024, "r²SCAN": 0.025, "PBEsol": 0.024, "PBEsol on the mesh": 0.027}, "spin_in_its_sphere_in_HSE06": {"s": 0.002, "p": 0.017}, "isotropic_a_MHz": {"HSE06": -18.1, "DD-PBE0": -18.0, "r²SCAN": -17.2, "PBEsol": -17.2, "PBEsol on the mesh": -16.4}, "core's_part_of_a_in_HSE06_MHz": 2.58, "axial_b_MHz": {"HSE06": -3.53, "DD-PBE0": -3.58, "r²SCAN": -3.76, "PBEsol": -3.28, "PBEsol on the mesh": -3.71}, "principal_values_in_HSE06_MHz": [-25.1, -14.6, -14.5], "axis_of_b_in_HSE06": "1.00 0.02 0.04", "quadrupole_coupling_eQVzz/h_MHz": {"HSE06": -0.84, "DD-PBE0": -0.84, "r²SCAN": -0.87, "PBEsol": -0.91, "PBEsol on the mesh": -0.85}, "η_in_HSE06": 0.26}, {"nucleus": "¹⁷O", "count": 1, "place_Å": "-1.62 1.85 2.57", "from_the_nearest_atom_with_the_most_spin_Å": 1.95, "neighbours": "4 Zn at 1.95 to 1.99 Å", "spin_on_each_atom": {"HSE06": 0.024, "DD-PBE0": 0.024, "r²SCAN": 0.025, "PBEsol": 0.024, "PBEsol on the mesh": 0.024}, "spin_in_its_sphere_in_HSE06": {"s": 0.002, "p": 0.018}, "isotropic_a_MHz": {"HSE06": -16.3, "DD-PBE0": -16.2, "r²SCAN": -15.4, "PBEsol": -14.0, "PBEsol on the mesh": -15.9}, "core's_part_of_a_in_HSE06_MHz": 2.86, "axial_b_MHz": {"HSE06": -3.79, "DD-PBE0": -3.83, "r²SCAN": -3.99, "PBEsol": -3.6, "PBEsol on the mesh": -3.43}, "principal_values_in_HSE06_MHz": [-23.9, -12.6, -12.5], "axis_of_b_in_HSE06": "0.10 0.57 0.81", "quadrupole_coupling_eQVzz/h_MHz": {"HSE06": -0.8, "DD-PBE0": -0.8, "r²SCAN": -0.8, "PBEsol": -0.82, "PBEsol on the mesh": -0.83}, "η_in_HSE06": 0.37}], "agreement_between_methods": {"about": "Each is against HSE06. The overlap is 1 − Σ|s − s′|/Σ(|s| + |s′|) over all atoms, and is 1 where their spins are the same. The counts and the mean are over the shells above that have a principal value of 5 MHz or more in HSE06, and the mean is of the changes' sizes, in the principal value whose axis lies nearest to that of HSE06's largest. DD-PBE0 has nearly HSE06's share of exact exchange in this host, so their agreement is little test.", "DD-PBE0": {"overlap_of_the_atoms'_spins": 0.99, "shells_with_the_same_sign_of_a": "8 of 8", "same_strongest_shell": true, "mean_change_in_the_largest_principal_value_percent": 0}, "r²SCAN": {"overlap_of_the_atoms'_spins": 0.95, "shells_with_the_same_sign_of_a": "8 of 8", "same_strongest_shell": true, "mean_change_in_the_largest_principal_value_percent": 2}, "PBEsol": {"overlap_of_the_atoms'_spins": 0.89, "shells_with_the_same_sign_of_a": "8 of 8", "same_strongest_shell": true, "mean_change_in_the_largest_principal_value_percent": 6}}, "host_crystal": {"space_group": "P6_3mc", "primitive_cell_Å": ["3.2354 0.0000 0.0000", "-1.6177 2.8020 0.0000", "0.0000 0.0000 5.2115"], "supercell_matrix": [[2, 4, -1], [1, -3, -1], [-4, -3, -1]], "nearest_image_Å": 12.4}, "run_times": ["a rough start in PBEsol or PBEsol+U, an HSE06 relaxation, and the couplings in HSE06 and then in the three other methods, and in PBEsol on a mesh, in VASP (138 atoms): 6,347 s on 32 vCPUs (Intel Xeon)."]}